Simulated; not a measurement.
{"formula": "CuI", "space_group": "P-3m1", "property": "spin–orbit splittings at the band edges", "method": {"name": "r²SCAN with spin–orbit coupling", "program": "dft", "known_error": "In our tests on 11 semiconductors with no atom heavier than tellurium, r²SCAN's split-off energies were typically 5% under the measured ones (in Carrier and Wei, arXiv:cond-mat/0403409), while its gaps are usually too narrow, and its spin splittings have had only one test against measurement (Sakano et al., arXiv:1205.3005)."}, "notes": ["The bands, and so the gap, were made self-consistent with spin–orbit coupling, with no atom moved.", "The crystal has an inversion, which with time reversal keeps every level twofold, so no band's spins are split.", "The remaining notes are on the crystal's structure and ground state.", "r²SCAN binds monovalent Cu in halides too weakly against divalent Cu and the metal, by 0.3 to 0.5 eV for each Cu atom in our tests against measurement. So it makes the real CuCl, CuBr and CuI unstable, and halides with less Cu too stable.", "r²SCAN+rVV10 puts Cu's and Ag's filled d levels too high, so such a compound's gap is typically 1 to 2 eV too narrow, and can close.", "With spin–orbit coupling a gap in r²SCAN+rVV10 is usually too narrow, so it needn't be nearer the real one than the gap without."], "values": {"r²SCAN_gap_without_the_coupling_eV": 2.14, "r²SCAN_gap_with_the_coupling_eV": 1.91, "valence_top_at": "Γ", "conduction_bottom_at": "Γ", "valence_spin_splitting_meV": 0, "valence_spin_splitting_coefficient_α_eV_Å": 0, "conduction_spin_splitting_meV": 0, "conduction_spin_splitting_coefficient_α_eV_Å": 0}, "measured": ["Measured on CuI (F-43m): band gap 3.0 eV (approximate).", "Measured on CuI (sphalerite, F-43m): band gap 3.06 eV (298 K).", "Measured on CuI (F-43m): band gap 3.12 eV."], "structure": {"cell": {"a": 4.095, "c": 7.211}, "sites": [["Cu", "2d", "1/3", "2/3", 0.0927], ["I", "2d", "1/3", "2/3", 0.7356]], "relaxed_in": "r²SCAN+rVV10", "starting_structure": "a calculated one from the Open Quantum Materials Database"}, "ground_state": {"method": "r²SCAN+rVV10", "program": "dft", "energy_above_hull_meV_per_atom": 13, "magnetic_order": "none"}, "notes_on_the_results": {"notes": ["Without the coupling, the valence edge at Γ has three levels within 329 meV. With it, the second pair of levels there lies 276 meV lower than the first, and the third 541 meV lower. The closest fit to one threefold level has a split-off energy of 336 meV, with the reverse of the coupling's sign in p orbitals. That doesn't count as a value, since levels so far apart may be unrelated, and fit by chance.", "Without the coupling, the conduction edge isn't a threefold level that lies clear of the other bands, so it gets no split-off energy."]}, "run_times": {"this_property": ["r²SCAN single point, 2 runs (4 atoms): 6 s (144 k-points) and 7 s (405 k-points) on 4 vCPUs (AMD EPYC).", "r²SCAN single point with band energies, 2 runs (4 atoms, 144 k-points): 5 s (bands at 3 k-points) and 7 s (bands at 69 k-points) on 4 vCPUs (AMD EPYC).", "r²SCAN+SOC single point with band energies (4 atoms, 144 k-points, with a search for the band edges over many further k-points): 5 s on 16 vCPUs (AMD EPYC).", "Together these used 3.0 vCPU-minutes."]}}